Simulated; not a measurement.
{"formula": "Ti8Co2Bi", "space_group": "C2/m", "property": "plasma frequency and Fermi velocity", "method": {"name": "r²SCAN", "program": "The DFT code and BoltzTraP2 26.3.1", "known_error": "In our tests on 28 metals, its plasma frequencies missed the measured ones by 13% in the median and were mostly too high, most of all in the magnets Fe and FeSn, at 1.7 and 2.6 times the measured."}, "notes": ["BoltzTraP2 interpolated the bands from 10754 irreducible k-points. The sums over the Fermi surface are at 300 K, without spin–orbit coupling. The plasma frequency is Drude's, unscreened. All electrons are taken to have one mean free path λ, which isn't calculated. Correlations that make electrons heavier are left out.", "These are the figures of the magnetic order that is given, and can change much with that order.", "The remaining notes are on the crystal's structure and ground state.", "r²SCAN puts the magnetic metals Cr, Fe and Co too low in energy beside many of their compounds, so one that has been made can seem unstable, most of all where that element is among its competing phases.", "r²SCAN can give a metal moments that are too large, or that the real one lacks, and can choose the wrong order."], "caution": "The crystal's structure or ground state is in some doubt; see the notes after the results.", "values": {"plasma_frequency_eV": 1.64, "rms_fermi_velocity_1e5_m_per_s": 1.47, "resistivity_times_mean_free_path_1e-16_ohm_m2": 29.5, "lowest_plasma_frequency_eV": 1.53, "highest_plasma_frequency_eV": 1.77, "resistivity_times_mean_free_path_along_best_axis_1e-16_ohm_m2": 26.2, "resistivity_times_mean_free_path_along_worst_axis_1e-16_ohm_m2": 32.8}, "structure": {"cell": {"a": 14.573, "b": 4.124, "c": 6.903, "beta": 118.11}, "sites": [["Ti", "4i", 0.0927, 0, 0.4752], ["Ti", "4i", 0.1872, 0, 0.9519], ["Ti", "4i", 0.3119, 0, 0.7073], ["Ti", "4i", 0.4489, 0, 0.2692], ["Co", "4i", 0.31, 0, 0.356], ["Bi", "2a", 0, 0, 0]], "relaxed_in": "r²SCAN", "starting_structure": "a calculated one from the Alexandria database"}, "ground_state": {"method": "r²SCAN", "program": "dft", "energy_above_hull_meV_per_atom": 53, "magnetic_order": "antiferromagnetic", "kind_of_order_is_decided_in_this_method": false}, "notes_on_the_results": {"notes": ["The plasma frequency is 1.77 eV at 10° from c, 1.62 along b and 1.53 at 10° from the normal to the bc plane, with a root mean square of 1.64. On their own k-mesh, these sums have 0.79 states per eV and atom at the Fermi level.", "The resistivity times λ is 26.2 × 10⁻¹⁶ Ω m² at 15° from c, 30.3 along b and 32.8 at 15° from the normal to the bc plane, with a harmonic mean of 29.5.", "The remaining notes are on the crystal's structure and ground state.", "The magnetic order is undecided, since the lowest states are too close to rank with confidence."]}, "run_times": {"this_property": ["r²SCAN single point with band energies, 52 runs (22 atoms, 240 k-points, spin-polarised): from 73 s (bands at 64 k-points) to 4.3 min (bands at 320 k-points) on 16 vCPUs, summing to 2.0 h.", "BoltzTraP2, band interpolation and Boltzmann transport, 4 runs (22 atoms, 26 bands): from 7 s (64 irreducible k-points) to 18 s (1,326 irreducible k-points) on 4 vCPUs (AMD EPYC), summing to 42 s.", "BoltzTraP2, band interpolation and Boltzmann transport, 2 runs (22 atoms, 26 bands): 45 s (3,473 irreducible k-points) and 8.1 min (10,754 irreducible k-points) on 32 vCPUs (AMD EPYC).", "Together these used 37 vCPU-hours."]}}